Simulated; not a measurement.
{"formula": "Cs3LaPu2S6", "space_group": "C2/m", "property": "band gap", "method": {"name": "HSE06, without phonons or spin–orbit coupling", "program": "dft", "known_error": "We have no test on such magnets, and in our tests on four magnetic dioxides of actinides HSE06 missed the measured gap by 0.3 eV on average."}, "notes": ["The least direct gap is taken within one spin.", "Spin–orbit coupling, which is left out, splits a partly filled f shell, and may change this gap markedly.", "Coordinates of k are in the reciprocal axes of the conventional cell.", "The remaining notes are on the crystal's structure and ground state.", "A partly filled 5f shell has several states in r²SCAN, and a calculation can end in one that is up to 0.1 eV per atom above the lowest, with another gap and another ranking of the magnetic orders.", "r²SCAN puts the filled 5f levels of plutonium too high and the empty ones too low, so the real gap may be much wider than r²SCAN's.", "r²SCAN+rVV10 can choose the wrong magnetic order, or give one to a crystal that really has none."], "caution": "The crystal's structure or ground state is in some doubt; see the notes after the results.", "structure": {"cell": {"a": 7.337, "b": 12.626, "c": 8.369, "beta": 107}, "sites": [["Cs", "2a", 0, 0, 0], ["Cs", "4g", 0, 0.3351, 0], ["La", "2d", 0, 0.5, 0.5], ["Pu", "4h", 0, 0.1668, 0.5], ["S", "4i", 0.2211, 0, 0.6849], ["S", "8j", 0.2324, 0.3294, 0.6862]], "relaxed_in": "r²SCAN+rVV10", "starting_structure": "a calculated one from the Alexandria database"}, "values": {"band_gap_eV": 2.0, "gap_type": "indirect", "valence_top_at": "Γ", "conduction_bottom_at": "zone-boundary point k = (0, 1, 0)", "least_direct_gap_eV": 2.45, "least_direct_gap_at": "zone-boundary point k = (0, 1, 0)", "band_gap_with_spin_orbit_eV": null}, "ground_state": {"method": "r²SCAN+rVV10", "program": "dft", "energy_above_hull_meV_per_atom": 3, "band_gap_eV": 0.75, "band_gap_with_spin_orbit_eV": 0.68, "magnetic_order": "ferromagnetic", "kind_of_order_is_decided_in_this_method": false}, "notes_on_the_results": {"notes": ["Both edges belong to the majority spin.", "HSE06 with spin–orbit coupling isn't set up here for magnets. The change that the coupling makes in r²SCAN+rVV10 would leave a gap of 1.93 eV, but what it does to this partly filled shell there needn't hold in HSE06.", "The remaining notes are on the crystal's structure and ground state.", "The ground state's moments on plutonium are the spins alone, without the orbital moments that spin–orbit coupling brings. The real moments on plutonium, and their order, may be quite different, or they may vanish.", "The magnetic order is undecided, since the lowest states are too close to rank with confidence.", "The gap depends on the order: in r²SCAN+rVV10 and on the same k-points, another state, with opposed spins and no net moment, has a gap that is 0.18 eV wider."]}, "run_times": {"this_property": ["HSE06 single point with band energies, 2 runs (12 atoms, 3×3×3 k-mesh, bands at 5 k-points, spin-polarised): 11 min each on 16 vCPUs (Intel Xeon).", "PBEsol+U single point, 2 runs (12 atoms, 8 k-points, spin-polarised): 24 to 52 s each on 4 vCPUs (Intel Xeon).", "PBEsol+U search for the lowest filling of the orbitals (12 atoms, 8 k-points, spin-polarised, light settings): 95 s on 4 vCPUs (Intel Xeon).", "Together these used 6.1 vCPU-hours."]}}